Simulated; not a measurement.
{"formula": "La2CuIrO6", "space_group": "C2/m", "property": "relaxed structure and formation energy", "method": {"name": "r²SCAN", "program": "Our DFT code, and our DFT code for spin–orbit coupling, in r²SCAN's locally collinear form", "known_error": "On oxides and halides in our tests, it missed measured formation enthalpies by 0.07 eV per atom and volumes by 1% on average. Its competing phases and elements may have used any of our builds. Put on one zero, their energies agreed within 0.13 meV per atom in nine of ten, but about one magnetic run in fifty ended in another state."}, "notes": ["A learned potential took the relaxation's first steps, and DFT finished it. No distortion of lower symmetry was looked for, except any that an order of spins or orbitals brings, so the crystal may be unstable against one.", "The values with spin–orbit coupling rest on a further run, with no atom moved and the spins started along c. All the others leave it out. In our tests on six compounds, our DFT code and VASP differed by 0.01 eV per atom on average in the coupling's effect on the formation energy.", "The hull is built from a list of measured and predicted phases of these elements, in the same method. Most of those were relaxed by a learned potential and then loosely by DFT, which in a few left the potential's cell as it was.", "In our tests the cohesive energies of 22 transition metals missed by 0.4 eV per atom on average, and a compound carries its elements' errors in proportion.", "A label such as O1 counts that element's sites, in the structure's order.", "The formation energy is relative to double hcp La, fcc Cu, fcc Ir and O₂ molecules.", "r²SCAN binds monovalent Cu in oxides too weakly against divalent Cu and the metal, by about 0.1 eV for each Cu atom in our test against measurement. So it makes Cu₂O unstable against CuO and Cu, though the real one is stable.", "Its gap is called direct or indirect in the zone of the magnetic cell, which is twice as large as the crystal's primitive cell and folds its bands.", "The magnetic orders were compared without spin–orbit coupling, which is strong on Ir, and can change which is lowest.", "r²SCAN can choose the wrong magnetic order, or give one to a crystal that really has none."], "caution": "Some of these results are doubtful; see the notes after them.", "values": {"formation_energy_eV_per_atom": -2.282, "energy_above_hull_meV_per_atom": 36, "cohesive_energy_eV_per_atom": 5.87, "band_gap_eV": 0.22, "gap_is_direct": false, "least_direct_gap_eV": 0.31, "density_g_per_cm3": 8.28, "volume_Å3_per_atom": 12.63, "magnetic_order": "antiferromagnetic", "kind_of_order_is_decided_in_this_method": false, "net_moment_μB_per_formula_unit": 0.0, "formation_energy_with_spin_orbit_eV_per_atom": -2.296, "band_gap_with_spin_orbit_eV": 0.3, "dimensions_of_bonding": 3, "is_polar": false, "nearest_neighbours_Å": {"Cu–O": 1.97, "Ir–O": 1.98, "La–O": 2.33}, "neighbours": {"La": "7 O at 2.33 to 2.74 Å [1 more O at 3.13 Å]", "Cu": "6 O (4 at 1.97 and 2 at 2.34 Å) [CuO₆ octahedron, uneven bonds, angles 84 to 96°]", "Ir": "6 O (4 at 1.98 and 2 at 2.06 Å) [IrO₆ octahedron, angles 84 to 96°]", "O1": "1 Ir at 2.06 Å, 3 La (1 at 2.33 and 2 at 2.74 Å) and 1 Cu at 2.34 Å", "O2": "1 Cu at 1.97 Å, 1 Ir at 1.98 Å (Cu–O–Ir 151°) and 2 La at 2.49 and 2.50 Å"}, "shortest_distances_of_other_pairs_Å": {"La–Cu": 3.41, "La–Ir": 3.44, "La–La": 3.74, "Cu–Ir": 3.83}, "lowest_mixture_of_other_formulas": [{"formula": "La5Ir2O12", "space_group": "C2/m", "share_of_atoms": 0.7, "formation_energy_eV_per_atom": -2.809, "structure_is_from": "Alexandria"}, {"formula": "CuO", "space_group": "C2/c", "share_of_atoms": 0.2, "formation_energy_eV_per_atom": -0.771, "structure_is_from": "the Materials Project"}, {"formula": "La3Ir3O11", "space_group": "Pn-3", "share_of_atoms": 0.089, "formation_energy_eV_per_atom": -2.205, "structure_is_from": "the Materials Project"}, {"formula": "Ir", "share_of_atoms": 0.011}], "energy_above_that_mixture_meV_per_atom": 36}, "structure": {"cell": {"a": 10.28, "b": 5.374, "c": 5.461, "beta": 123.17}, "sites": [["La", "4i", 0.2536, 0, 0.7417], ["Cu", "2a", 0, 0, 0], ["Ir", "2d", 0, 0.5, 0.5], ["O", "4i", 0.2656, 0, 0.1805], ["O", "8j", 0.0579, 0.248, 0.3101]], "relaxed_in": "r²SCAN", "before_relaxation": {"source": "a calculated one from the Alexandria database", "space_group": "C2/m", "cell": {"a": 10.199, "b": 5.434, "c": 5.602, "beta": 123.24}, "sites": [["La", "4i", 0.251, 0, 0.7376], ["Cu", "2a", 0, 0, 0], ["Ir", "2d", 0, 0.5, 0.5], ["O", "4i", 0.2688, 0, 0.1699], ["O", "8j", 0.0625, 0.2495, 0.3145]]}}, "notes_on_the_results": {"notes": ["Through its 7 O, La shares edges with 4 La, 3 Cu and 3 Ir, and corners with 2 La, 1 Cu and 1 Ir. Through its 6 O, Cu shares edges with 6 La, and corners with 2 La and 6 Ir. Through its 6 O, Ir shares edges with 6 La, and corners with 2 La and 6 Cu.", "Another structure of this formula, one built by analogy with a form of La₂CuSnO₆, in space group P2_1/m, lies 20 meV per atom below the crystal. That structure has a formation energy of −2.302 eV per atom and 12.5 Å³ per atom, and is listed with 40 atoms in its primitive cell. On its own mesh of k-points, that structure's gap is 0.2 eV in r²SCAN (a full calculation may find another magnetic order, and a gap that differs by about 1 eV).", "The magnetic order is undecided, since the lowest states are too close to rank with confidence.", "The gap depends on the order: in r²SCAN and on the same k-points, another state, with a net moment of 2.0 μB per formula unit, has no gap.", "Spin–orbit coupling changes the gap by at most a third, and on average narrows the direct gaps by under a third of the least one, so the bands are taken not to be inverted by it.", "Without a U, the gap in r²SCAN of a compound with moments on an open d shell can be several times too narrow.", "The two runs' gaps are 0.30 eV with the coupling and 0.25 eV without it. The gap with the coupling is given as it stands, so its difference from the ground state's own gap includes the change of PAW data. The spins' common axis was held where it started, and another may be lower in energy.", "With spin–orbit coupling, Ir's spin density can point many ways within each atom, and r²SCAN has no unique form for that. The run with it takes the locally collinear form, which follows the spin's direction at each point. The gap and Ir's spin can depend strongly on that choice, and on the code. The projected form, which is our DFT code's default and takes only the spin along one axis, tends to give narrower gaps, and the multicollinear form wider ones. None is known to be the most accurate. We haven't tested this form's energies or densities of states against another code."]}, "run_times": {"relaxation_and_ground_state": ["The learned potential PET-MAD, first guess at the structure, which DFT may not use (10 atoms): 14 s on 4 vCPUs (AMD EPYC).", "Our DFT code, r²SCAN single point, 8 runs (10 atoms): from 8 s (144 k-points, light settings) to 26 s (144 k-points, spin-polarised, light settings) on 4 vCPUs, summing to 2.4 min.", "Our DFT code, r²SCAN single point, 10 runs (spin-polarised): from 6 s (20 atoms, 72 k-points, light settings) to 45 s (20 atoms, 360 k-points) on 16 vCPUs, summing to 3.1 min.", "Our DFT code, r²SCAN relaxation, 2 runs (spin-polarised): 66 s (20 atoms, 360 k-points, 4 steps) and 70 s (10 atoms, 300 k-points, 11 steps) on 16 vCPUs (Intel Xeon).", "Our DFT code, r²SCAN single point with band energies, 2 runs (20 atoms, 360 k-points, spin-polarised): 52 s (bands at 165 k-points) and 77 s (bands at 41 k-points) on 16 vCPUs (Intel Xeon).", "Our DFT code, r²SCAN single point with band energies (20 atoms, 60 k-points, bands at 15 k-points, spin-polarised): 19 s on 16 vCPUs (Intel Xeon).", "Our DFT code, r²SCAN+SOC single point with band energies (20 atoms, 60 k-points, bands at 15 k-points, with a search for the band edges over many further k-points): 3.9 min on 16 vCPUs (Intel Xeon).", "Together these used 3.3 vCPU-hours."]}}